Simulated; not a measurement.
{"formula": "W5Rh6Pt", "space_group": "Immm", "property": "Bader charges", "method": {"name": "r²SCAN, with Bader's analysis of the density", "program": "our DFT code", "known_error": "In our tests on over 100 crystals, our DFT code's and VASP's mean charges of an element differed by 0.01 e in the median, and by about 0.3 e at most, in perchlorates, where our DFT code's match a calculation with all the electrons."}, "notes": ["Sites are numbered by element in the order of the structure's list, and are given only where an element's atoms differ by 0.05 e or more.", "A Bader charge is not an oxidation state: in a salt it's usually smaller, and in an alloy it also counts how the atoms share the space.", "Our own script averages the atoms' charges, and gives any maximum of the density on a bond between two like atoms of a non-metal or metalloid to those atoms.", "Electrons between the atoms, as in an electride, count as an atom's unless the density has a maximum there.", "The values leave out spin–orbit coupling."], "values": {"mean_charges_e": {"W": 0.79, "Rh": -0.54, "Pt": -0.71}, "charges_of_unlike_sites_e": {"W1": 0.73, "W2": 0.93, "W3": 0.68, "Rh1": -0.51, "Rh2": -0.56}, "mean_basin_volumes_Å3": {"W": 13.7, "Rh": 14.9, "Pt": 16.9}}, "structure": {"cell": {"a": 3.871, "b": 7.785, "c": 11.623}, "sites": [["W", "2a", 0, 0, 0], ["W", "4i", 0, 0, 0.3304], ["W", "4j", 0.5, 0, 0.1655], ["Rh", "4h", 0, 0.2552, 0.5], ["Rh", "8l", 0, 0.2499, 0.1679], ["Pt", "2d", 0.5, 0, 0.5]], "relaxed_in": "r²SCAN", "starting_structure": "a calculated one from the Alexandria database"}, "ground_state": {"method": "r²SCAN", "program": "our DFT code", "energy_above_hull_meV_per_atom": 66, "magnetic_order": "none"}, "run_times": {"this_property": ["Our DFT code, r²SCAN single point with Bader charges (12 atoms, 540 k-points): 18 s on 16 vCPUs (Intel Xeon)."]}}